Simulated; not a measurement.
{"formula": "Y2MgGeC", "space_group": "P4/mmm", "property": "Bader charges", "method": {"name": "r²SCAN, with Bader's analysis of the density", "program": "our DFT code", "known_error": "In our tests on over 100 crystals, our DFT code's and VASP's mean charges of an element differed by 0.01 e in the median, and by about 0.3 e at most, in perchlorates, where our DFT code's match a calculation with all the electrons."}, "notes": ["A Bader charge is not an oxidation state: in a salt it's usually smaller, and in an alloy it also counts how the atoms share the space.", "Our own script averages the atoms' charges, and gives any maximum of the density on a bond between two like atoms of a non-metal or metalloid to those atoms.", "Electrons between the atoms, as in an electride, count as an atom's unless the density has a maximum there."], "structure": {"cell": {"a": 4.864, "c": 4.275}, "sites": [["Y", "2e", 0, 0.5, 0.5], ["Mg", "1a", 0, 0, 0], ["Ge", "1c", 0.5, 0.5, 0], ["C", "1b", 0, 0, 0.5]], "relaxed_in": "r²SCAN", "starting_structure": "a calculated one from the Alexandria database"}, "values": {"mean_charges_e": {"Y": 1.7, "Mg": 1.56, "Ge": -2.31, "C": -2.65}, "mean_basin_volumes_Å3": {"Y": 16.1, "Mg": 6.7, "Ge": 40.6, "C": 21.8}}, "ground_state": {"method": "r²SCAN", "program": "our DFT code", "energy_above_hull_meV_per_atom": 55, "magnetic_order": "none"}, "run_times": {"this_property": ["Our DFT code, r²SCAN single point with Bader charges (5 atoms, 784 k-points): 10 s on 4 vCPUs (Intel Xeon)."]}}